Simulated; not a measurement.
{"material": "amorphous Zr₀.₉Ti₀.₁O₂ on monolayer MoSe₂", "family": "amorphous insulators on monolayer channels", "design": {"channel": "MoSe2", "host": "Zr", "guest": "Ti", "share": 0.1, "nitrogen": 0}, "what": "one periodic stack of amorphous Zr₀.₉Ti₀.₁O₂ and monolayer MoSe₂, with two interfaces", "formula": "Mo12Ti4Zr36H8O84Se24", "method": "A stack is periodic, with one perfect trigonal prismatic sheet of 12 formula units between the two faces of a film of the insulator. The film was melted and quenched alone by the learned potential PET-MAD, with every mass set to 25 u, and four hydrogens on each face, which extra anions balance (two H₂O in an oxide). Restraints kept it within 21 Å, the anions apart, and each hydrogen on an anion near its face. That potential, with D3's dispersion, laid the sheet on the film and set the stack's height. Then r²SCAN+rVV10 relaxed its atoms for up to about eight steps at Γ, and r²SCAN at one other k-point lined up the sheet and the film's middle by the potentials at their atoms. The insulator's edges are medians over 6 cells of the glass alone, which PET-MAD quenched and r²SCAN relaxed. They are from PBE0 with 1/ε∞ of exact exchange, in one snapshot of PET-MAD's zero-point and 300 K vibrations. The sheet is cut from the 2H crystal, as r²SCAN+rVV10 relaxes that. Its edges are the free sheet's in HSE06, each moved as spin–orbit coupling moves r²SCAN's. The code is our DFT code, but for the crystal, the spin–orbit shifts and the glass's ε∞, which are VASP's.", "check_against_measurements": {"summary": "This method failed its check, against 20 barriers for holes by photoemission on MoS₂ and WS₂ of one or more layers. A change of insulator was 1.31 eV off (root mean square), where 0.5 was allowed and predicting no change gives 1.28. The values were 1.0 eV off, and the worst, one each of TiO₂ and ZnO, 2.5 eV. Three changes of channel on silica were 0.95 eV off, against 0.57. Six conduction edges by internal photoemission were from 0.4 eV too low to 1.4 eV too high. These figures are from before hydrogen was tethered to the anions in the melt. The channel's gap, which the barrier for electrons subtracts, is unchecked, as are the density, the permittivity and the bonds.", "properties": {}}, "caveats": ["The barriers rest on the dipoles of the film's faces, which the potential and the assumed amount of hydrogen set, and the standard errors leave that out. The potential feels no long-range field, and nothing keeps a film unpolarised. So a stack's barriers are for the film's middle, between faces whose own can differ by 2 eV. An insulator that is grown on a sheet may meet it quite differently, and its screening of the sheet's gap isn't included.", "A stack has a gap if r²SCAN gives it over 0.3 eV at its one k-point. The others are averaged in, and the mean is unsound if they are the majority.", "By our own rule, a cell is partly crystallised if its cations' strongest Bragg peak is over half a perfect crystal's. Glassy ones have 0.15 to 0.4 of it, and some lie between.", "The hybrid's gaps of these glasses can miss those of real films by about 2 eV either way. Silica's is 9.9 eV against a measured 8.9 (Afanas'ev and Stesmans, 2000).", "The quick quench leaves defects in some films, such as molecules of water, or silicon with under four anions."], "this_stack": {"electron_barrier_ev": 1.63, "hole_barrier_ev": 2.096, "r2scan_gap_at_one_k_point_ev": 1.999}, "mean_of_all_stacks": {"electron_barrier_ev": 1.371, "hole_barrier_ev": 2.355, "percent_with_a_gap": 100.0}, "partly_crystallised": false, "strongest_bragg_peak_of_the_cations": 0.312, "closest_pair_across_without_hydrogen": {"atoms": "Se–O", "angstrom": 2.91}, "hydrogens_on_no_anion": 0, "oxygens_with_two_or_more_hydrogens": 0, "quench_ps": 14.4, "structure_from_learned_potential": {"lattice_angstrom": [[11.46, 0.0, 0.0], [-5.73, 9.924, 0.0], [0.0, 0.0, 23.76]], "sites_fractional": [["Mo", 0.1717, 0.681, 0.0734], ["Se", 0.8379, 0.3453, 0.0028], ["Se", 0.8373, 0.3463, 0.1424], ["Mo", 0.3386, 0.0123, 0.0723], ["Se", 0.0047, 0.6791, 0.0025], ["Se", 0.0035, 0.6791, 0.1422], ["Mo", 0.1714, 0.1784, 0.0725], ["Se", 0.8374, 0.8462, 0.0035], ["Se", 0.8367, 0.8433, 0.142], ["Mo", 0.3375, 0.5121, 0.0733], ["Se", 0.0027, 0.1774, 0.0041], ["Se", 0.0049, 0.1805, 0.1418], ["Mo", 0.5037, 0.8453, 0.0736], ["Se", 0.1714, 0.5151, 0.0045], ["Se", 0.1706, 0.513, 0.1427], ["Mo", 0.5043, 0.3452, 0.0726], ["Se", 0.171, 0.0121, 0.0026], ["Se", 0.172, 0.0117, 0.1415], ["Mo", 0.6704, 0.678, 0.0726], ["Se", 0.3374, 0.3459, 0.0032], ["Se", 0.3373, 0.3446, 0.1424], ["Mo", 0.8371, 0.0113, 0.0737], ["Se", 0.5035, 0.6784, 0.0036], ["Se", 0.5044, 0.6786, 0.143], ["Mo", 0.6706, 0.1795, 0.0728], ["Se", 0.3387, 0.8451, 0.0032], ["Se", 0.338, 0.8472, 0.1436], ["Mo", 0.8376, 0.5122, 0.0724], ["Se", 0.505, 0.1797, 0.0028], ["Se", 0.504, 0.179, 0.1422], ["Mo", 0.0044, 0.8454, 0.0724], ["Se", 0.6709, 0.512, 0.0026], ["Se", 0.671, 0.5118, 0.1421], ["Mo", 0.0039, 0.3465, 0.0728], ["Se", 0.6717, 0.0126, 0.0045], ["Se", 0.6704, 0.0128, 0.1431], ["Zr", 0.2372, 0.9359, 0.6337], ["Zr", 0.3775, 0.26, 0.59], ["Zr", 0.672, 0.7506, 0.7096], ["Zr", 0.5317, 0.3593, 0.7323], ["O", 0.2161, 0.2328, 0.5424], ["O", 0.8973, 0.9747, 0.4498], ["O", 0.5813, 0.21, 0.7325], ["O", 0.0177, 0.5814, 0.3602], ["Zr", 0.162, 0.7662, 0.7948], ["Zr", 0.4626, 0.7944, 0.5736], ["Zr", 0.504, 0.9441, 0.8331], ["O", 0.8255, 0.5726, 0.4426], ["O", 0.0858, 0.39, 0.7776], ["Zr", 0.0312, 0.436, 0.7051], ["O", 0.2003, 0.9442, 0.3246], ["O", 0.0878, 0.0874, 0.3622], ["O", 0.3183, 0.5041, 0.4317], ["Zr", 0.2232, 0.4138, 0.5107], ["Zr", 0.8577, 0.0866, 0.7588], ["O", 0.8437, 0.806, 0.659], ["O", 0.2471, 0.839, 0.4358], ["O", 0.8155, 0.8899, 0.3481], ["O", 0.5433, 0.552, 0.726], ["Zr", 0.8013, 0.7686, 0.4285], ["O", 0.7039, 0.336, 0.3884], ["O", 0.8368, 0.3973, 0.8578], ["O", 0.2459, 0.0848, 0.4551], ["O", 0.7922, 0.3696, 0.519], ["O", 0.9557, 0.5033, 0.6362], ["O", 0.0178, 0.1196, 0.6971], ["Zr", 0.8838, 0.6392, 0.6774], ["O", 0.5676, 0.1285, 0.8586], ["O", 0.0048, 0.0272, 0.7969], ["O", 0.1527, 0.9063, 0.7339], ["O", 0.7093, 0.4634, 0.6769], ["Zr", 0.0645, 0.0586, 0.5015], ["O", 0.999, 0.9979, 0.2459], ["Zr", 0.9993, 0.9054, 0.3145], ["O", 0.0682, 0.4078, 0.5563], ["O", 0.6742, 0.5826, 0.3647], ["O", 0.2956, 0.6842, 0.3704], ["O", 0.5792, 0.963, 0.6096], ["O", 0.0144, 0.8423, 0.4816], ["O", 0.4756, 0.7197, 0.7127], ["Zr", 0.2834, 0.1307, 0.3753], ["O", 0.4015, 0.3383, 0.3688], ["O", 0.4935, 0.6329, 0.3202], ["O", 0.056, 0.7589, 0.6253], ["O", 0.8598, 0.1948, 0.8278], ["Zr", 0.4176, 0.7266, 0.4484], ["O", 0.7819, 0.7667, 0.8726], ["O", 0.5722, 0.3879, 0.552], ["Zr", 0.602, 0.5934, 0.5509], ["O", 0.5376, 0.1651, 0.4709], ["O", 0.7876, 0.2283, 0.6052], ["O", 0.7982, 0.1663, 0.4508], ["O", 0.5117, 0.9097, 0.3968], ["O", 0.0277, 0.3039, 0.3549], ["Ti", 0.8855, 0.8437, 0.8096], ["O", 0.2781, 0.833, 0.5679], ["O", 0.8411, 0.2487, 0.7181], ["O", 0.0244, 0.9456, 0.5763], ["O", 0.4175, 0.3619, 0.6615], ["O", 0.9497, 0.7645, 0.3804], ["O", 0.2975, 0.9062, 0.8561], ["O", 0.7504, 0.8781, 0.7775], ["Zr", 0.8578, 0.5636, 0.8195], ["Zr", 0.017, 0.3906, 0.8505], ["Zr", 0.6117, 0.8549, 0.3389], ["O", 0.7783, 0.7446, 0.5163], ["O", 0.9967, 0.7728, 0.8319], ["O", 0.0167, 0.6515, 0.5271], ["O", 0.0724, 0.5148, 0.454], ["Zr", 0.1721, 0.0927, 0.7369], ["Zr", 0.6635, 0.3887, 0.4671], ["O", 0.5303, 0.7077, 0.5154], ["Zr", 0.3424, 0.8779, 0.3445], ["O", 0.7957, 0.6009, 0.5893], ["O", 0.1347, 0.3571, 0.9012], ["O", 0.5702, 0.8519, 0.8833], ["Zr", 0.0421, 0.6852, 0.4407], ["O", 0.7388, 0.0707, 0.348], ["O", 0.5922, 0.7372, 0.4111], ["Zr", 0.1318, 0.617, 0.5794], ["O", 0.2807, 0.6262, 0.5214], ["Zr", 0.9122, 0.0039, 0.6325], ["O", 0.0724, 0.595, 0.8405], ["Zr", 0.3896, 0.5261, 0.6624], ["O", 0.6393, 0.0357, 0.768], ["Ti", 0.3505, 0.7696, 0.7046], ["Ti", 0.4995, 0.516, 0.3883], ["O", 0.3831, 0.4652, 0.5718], ["Zr", 0.8246, 0.543, 0.3429], ["Zr", 0.7009, 0.2407, 0.8023], ["Zr", 0.3598, 0.9868, 0.4954], ["O", 0.5589, 0.5002, 0.4625], ["O", 0.188, 0.4317, 0.6725], ["O", 0.473, 0.8739, 0.2908], ["Zr", 0.921, 0.1234, 0.3907], ["O", 0.6648, 0.419, 0.799], ["O", 0.3585, 0.8079, 0.7822], ["O", 0.0587, 0.2397, 0.4687], ["O", 0.2383, 0.1077, 0.6549], ["O", 0.3231, 0.0676, 0.5635], ["O", 0.3155, 0.6703, 0.6312], ["O", 0.3899, 0.9365, 0.6781], ["O", 0.5737, 0.6828, 0.6223], ["O", 0.9308, 0.5498, 0.7466], ["O", 0.3416, 0.2347, 0.7656], ["O", 0.773, 0.4303, 0.2742], ["O", 0.4722, 0.895, 0.4998], ["O", 0.558, 0.2134, 0.6262], ["Ti", 0.9402, 0.7595, 0.5524], ["Zr", 0.7306, 0.3779, 0.6014], ["Zr", 0.6372, 0.107, 0.6684], ["O", 0.8141, 0.6968, 0.7552], ["O", 0.1694, 0.6601, 0.7187], ["Zr", 0.8881, 0.2467, 0.5285], ["O", 0.4397, 0.0826, 0.3653], ["O", 0.7554, 0.9819, 0.68], ["O", 0.917, 0.0954, 0.5596], ["O", 0.8956, 0.7031, 0.2793], ["Zr", 0.1319, 0.4914, 0.3827], ["Zr", 0.6344, 0.1352, 0.4007], ["H", 0.9995, 0.068, 0.2241], ["H", 0.8707, 0.6738, 0.241], ["H", 0.7279, 0.3335, 0.2732], ["H", 0.4362, 0.5968, 0.2877], ["H", 0.1923, 0.3215, 0.8921], ["H", 0.7001, 0.7722, 0.8751], ["H", 0.2761, 0.9513, 0.8849], ["H", 0.6162, 0.8947, 0.9178]]}, "structure_after_r2scan": {"lattice_angstrom": [[11.46, 0.0, 0.0], [-5.73, 9.924, 0.0], [0.0, 0.0, 23.76]], "sites_fractional": [["Mo", 0.1823, 0.6822, 0.0757], ["Se", 0.8496, 0.3472, 0.0043], ["Se", 0.8486, 0.3477, 0.1445], ["Mo", 0.3494, 0.0143, 0.0745], ["Se", 0.0158, 0.681, 0.0047], ["Se", 0.0138, 0.6806, 0.1447], ["Mo", 0.182, 0.1802, 0.0747], ["Se", 0.8482, 0.8475, 0.0044], ["Se", 0.846, 0.8438, 0.1443], ["Mo", 0.3478, 0.5137, 0.0752], ["Se", 0.0137, 0.179, 0.0056], ["Se", 0.0154, 0.1819, 0.144], ["Mo", 0.5145, 0.8468, 0.0753], ["Se", 0.1824, 0.5174, 0.006], ["Se", 0.1818, 0.5146, 0.1454], ["Mo", 0.5152, 0.347, 0.0744], ["Se", 0.182, 0.0137, 0.0045], ["Se", 0.1825, 0.0133, 0.1443], ["Mo", 0.6811, 0.6794, 0.0739], ["Se", 0.3478, 0.3474, 0.0048], ["Se", 0.3486, 0.3467, 0.1447], ["Mo", 0.8478, 0.0124, 0.0755], ["Se", 0.5135, 0.6796, 0.005], ["Se", 0.5156, 0.6801, 0.1449], ["Mo", 0.6823, 0.1811, 0.0746], ["Se", 0.3485, 0.8471, 0.0049], ["Se", 0.3491, 0.8487, 0.1454], ["Mo", 0.8484, 0.5135, 0.0743], ["Se", 0.5157, 0.1808, 0.0043], ["Se", 0.5158, 0.1812, 0.1447], ["Mo", 0.0145, 0.8472, 0.0746], ["Se", 0.6817, 0.5129, 0.004], ["Se", 0.6818, 0.5137, 0.1442], ["Mo", 0.0156, 0.3484, 0.0747], ["Se", 0.6822, 0.0135, 0.0057], ["Se", 0.6814, 0.014, 0.1452], ["Zr", 0.2321, 0.9383, 0.6341], ["Zr", 0.3759, 0.2628, 0.589], ["Zr", 0.6697, 0.7553, 0.7088], ["Zr", 0.5295, 0.3611, 0.7311], ["O", 0.2167, 0.2355, 0.5395], ["O", 0.8997, 0.9689, 0.449], ["O", 0.5786, 0.2115, 0.7325], ["O", 0.016, 0.5815, 0.3602], ["Zr", 0.1477, 0.7553, 0.79], ["Zr", 0.464, 0.7965, 0.5726], ["Zr", 0.4912, 0.9455, 0.8308], ["O", 0.8237, 0.5661, 0.441], ["O", 0.086, 0.4081, 0.7797], ["Zr", 0.028, 0.4357, 0.7049], ["O", 0.1963, 0.9408, 0.3255], ["O", 0.0852, 0.0854, 0.3621], ["O", 0.3194, 0.5047, 0.4308], ["Zr", 0.2198, 0.4146, 0.5089], ["Zr", 0.851, 0.0837, 0.7602], ["O", 0.8389, 0.8079, 0.6563], ["O", 0.2482, 0.8308, 0.4352], ["O", 0.8089, 0.8815, 0.3471], ["O", 0.5436, 0.5553, 0.7241], ["Zr", 0.7855, 0.7585, 0.4258], ["O", 0.6997, 0.3315, 0.3889], ["O", 0.8301, 0.3997, 0.8598], ["O", 0.2456, 0.0836, 0.4536], ["O", 0.7871, 0.367, 0.5188], ["O", 0.9528, 0.504, 0.6371], ["O", 0.0132, 0.1213, 0.6978], ["Zr", 0.883, 0.6436, 0.6778], ["O", 0.5616, 0.1319, 0.8564], ["O", 0.9974, 0.0238, 0.7957], ["O", 0.145, 0.9057, 0.727], ["O", 0.7117, 0.4654, 0.6783], ["Zr", 0.0645, 0.056, 0.5016], ["O", 0.998, 0.9955, 0.2469], ["Zr", 0.9953, 0.9014, 0.316], ["O", 0.0665, 0.409, 0.5558], ["O", 0.6723, 0.582, 0.3637], ["O", 0.2963, 0.6829, 0.3681], ["O", 0.5764, 0.9632, 0.6111], ["O", 0.0369, 0.8485, 0.487], ["O", 0.4728, 0.7199, 0.7122], ["Zr", 0.2813, 0.1301, 0.374], ["O", 0.4013, 0.3389, 0.3696], ["O", 0.4898, 0.6279, 0.3188], ["O", 0.0518, 0.7588, 0.6229], ["O", 0.8594, 0.201, 0.8267], ["Zr", 0.4105, 0.7281, 0.4477], ["O", 0.7702, 0.7022, 0.8655], ["O", 0.5703, 0.3905, 0.5509], ["Zr", 0.6019, 0.5975, 0.5495], ["O", 0.5326, 0.1627, 0.4712], ["O", 0.7857, 0.2305, 0.6062], ["O", 0.794, 0.1627, 0.4522], ["O", 0.5081, 0.9086, 0.3958], ["O", 0.026, 0.3019, 0.355], ["Ti", 0.8786, 0.8404, 0.808], ["O", 0.2744, 0.8331, 0.568], ["O", 0.8395, 0.2498, 0.7186], ["O", 0.0204, 0.9476, 0.5771], ["O", 0.4173, 0.3653, 0.6603], ["O", 0.9471, 0.766, 0.3843], ["O", 0.2877, 0.916, 0.8461], ["O", 0.7403, 0.8742, 0.7819], ["Zr", 0.848, 0.5691, 0.8258], ["Zr", 0.0127, 0.3974, 0.8528], ["Zr", 0.6088, 0.8544, 0.3371], ["O", 0.7831, 0.7434, 0.5133], ["O", 0.9993, 0.7836, 0.8279], ["O", 0.0095, 0.6406, 0.5272], ["O", 0.0777, 0.5137, 0.4524], ["Zr", 0.1676, 0.0929, 0.7358], ["Zr", 0.6585, 0.3858, 0.4673], ["O", 0.5327, 0.7126, 0.5133], ["Zr", 0.3392, 0.8768, 0.3435], ["O", 0.7932, 0.6013, 0.5892], ["O", 0.1278, 0.3597, 0.9032], ["O", 0.5488, 0.8525, 0.8837], ["Zr", 0.0397, 0.6825, 0.4418], ["O", 0.7377, 0.0682, 0.3499], ["O", 0.5841, 0.7347, 0.4088], ["Zr", 0.1309, 0.618, 0.5802], ["O", 0.2802, 0.6286, 0.521], ["Zr", 0.909, 0.0062, 0.6323], ["O", 0.0661, 0.6013, 0.8451], ["Zr", 0.3881, 0.5288, 0.6613], ["O", 0.6352, 0.0366, 0.7677], ["Ti", 0.3489, 0.7715, 0.703], ["Ti", 0.4943, 0.5166, 0.3873], ["O", 0.3815, 0.4678, 0.5705], ["Zr", 0.82, 0.5375, 0.344], ["Zr", 0.6987, 0.2441, 0.8021], ["Zr", 0.3522, 0.9835, 0.4958], ["O", 0.5654, 0.51, 0.4614], ["O", 0.1847, 0.4318, 0.6725], ["O", 0.4721, 0.8756, 0.29], ["Zr", 0.9213, 0.1244, 0.393], ["O", 0.6649, 0.4234, 0.7973], ["O", 0.3475, 0.7988, 0.7808], ["O", 0.0538, 0.2379, 0.4681], ["O", 0.2347, 0.1126, 0.6539], ["O", 0.3197, 0.0694, 0.5635], ["O", 0.3169, 0.6715, 0.6298], ["O", 0.3855, 0.939, 0.6778], ["O", 0.5717, 0.6865, 0.6207], ["O", 0.9378, 0.5718, 0.7504], ["O", 0.3387, 0.2357, 0.7637], ["O", 0.7654, 0.4234, 0.2759], ["O", 0.4706, 0.8973, 0.4994], ["O", 0.5568, 0.2183, 0.6263], ["Ti", 0.9421, 0.7599, 0.553], ["Zr", 0.7299, 0.3817, 0.6017], ["Zr", 0.6355, 0.1103, 0.6686], ["O", 0.8152, 0.7088, 0.7513], ["O", 0.1659, 0.6603, 0.7129], ["Zr", 0.8852, 0.2472, 0.529], ["O", 0.4366, 0.0811, 0.3654], ["O", 0.7516, 0.9798, 0.6822], ["O", 0.9136, 0.0959, 0.5592], ["O", 0.8978, 0.7, 0.2813], ["Zr", 0.1304, 0.4924, 0.3793], ["Zr", 0.6306, 0.1313, 0.4018], ["H", 0.0015, 0.074, 0.2306], ["H", 0.8736, 0.6708, 0.2429], ["H", 0.7167, 0.3273, 0.2716], ["H", 0.4488, 0.5882, 0.2833], ["H", 0.1944, 0.3357, 0.8933], ["H", 0.6813, 0.6914, 0.8715], ["H", 0.2651, 0.9657, 0.8722], ["H", 0.6077, 0.8939, 0.9155]]}, "definitions": "The barrier for holes is the channel's valence edge less the insulator's, and that for electrons is the insulator's conduction edge less the channel's. By our own rule, the glass's valence edge passes over one filled level for every 20 anions, which in oxides usually puts it 0.2 to 0.7 eV under the highest, and with nitrogen can put it further. Its conduction edge passes over up to as many empty levels that are spread over fewer than ten atoms.", "run_times": ["r²SCAN and HSE06 on the channel in our DFT code, 2 runs (3 to 12 atoms): 10 to 58 s each on 16 vCPUs (AMD EPYC).", "melt, quench and vibrations of the glass with PET-MAD, 6 runs (99 atoms): 1,673 to 2,534 s each on 4 vCPUs (AMD EPYC, Intel Xeon).", "r²SCAN relaxation of the glass in our DFT code, 6 runs (99 atoms): 88 to 442 s each on 16 vCPUs (AMD EPYC, Intel Xeon).", "levels of the glass in our DFT code, once with HSE06 and twice with dielectric-dependent PBE0, 6 runs (99 atoms): 208 to 513 s each on 16 vCPUs (AMD EPYC, Intel Xeon).", "melt and quench of the film with PET-MAD, 16 runs (132 atoms): 1,542 to 2,679 s each on 4 vCPUs (AMD EPYC).", "relaxation of the sheet on the film with PET-MAD and D3, 16 runs (168 atoms): 608 to 863 s each on 4 vCPUs (AMD EPYC).", "r²SCAN+rVV10 relaxation of the stack in our DFT code, 16 runs (168 atoms): 90 to 227 s each on 16 vCPUs (AMD EPYC, Intel Xeon)."]}